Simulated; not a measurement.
{"formula": "Sr2AgCuO4", "space_group": "P4/mmm", "property": "lattice thermal conductivity", "of": {"temperature_K": 300}, "method": {"name": "the phonons' Boltzmann equation with three-phonon, four-phonon and isotope scattering but none by electrons, and wave-like tunnelling between branches, on forces from r²SCAN", "program": "The DFT code, phono3py 4.13 and FourPhonon 1.3, with our own scripts for the force constants", "known_error": "In our test on six metals, against the lattice's part in published calculations that have the electrons' scattering, three came within 15% and three were about 2 to 4 times too high, and four carbides and nitrides that we checked for their high values were 4 to 9 times too high."}, "notes": ["Ag and Cu are ordered here on sites with like surroundings, over which a real sample may mix them at random. The conductivity is the ordered model's. Scattering by disorder is left out, so the disordered alloy's may be several times lower, above all where it mixes unlike masses.", "The conductivity is a mean over directions, for the perfect lattice as it is at 0 K, whether or not that survives to this temperature.", "The force constants were fitted to the forces in 90 randomly displaced supercells, without the long-range forces of Born charges, which need a gap.", "In r²SCAN the crystal has no gap, or one of under 0.1 eV. Heat that electrons carry, which is most of a good metal's, is left out, and so is their scattering of phonons. In our test, InAs, InSb and black phosphorus, whose calculated gaps are under 0.1 eV, came within 13% of their measured conductivities. Cu, TiC and θ-TaN came within 15% of the lattice's part in published calculations that have that scattering, but W was 4 times as high. Al was about 2 to 3.5 times as high as published even without it. TiN, HfN, TaC and NbC, which were checked for their high values, were 4 to 9 times as high as published lattice parts.", "The strongest bonds set the cubic forces' share, which says little of a loosely held atom.", "The carriers' medians are weighted by the heat that each mode carries, and that of the free path needn't be the product of the other two. These medians follow whichever modes still carry the heat, so more scattering can raise them.", "Branches are counted from the lowest at each wavevector.", "The phonons' mesh has 1,377 wavevectors, and a listed mode's share of the heat is that of all its equivalent wavevectors together. The modes nearest Γ also stand for the longer waves that the mesh misses, so their shares, and those of the lowest frequencies, depend on the mesh.", "Tunnelling between branches is in the conductivity, and is left out of the shares of the heat and of the medians.", "The heat capacity and the diffusivity too are the vibrations' alone.", "The supercells' electrons are smeared by 0.2 eV, which weakens any anomaly that comes from the Fermi surface.", "Wavevectors q are in the reciprocal axes of the conventional cell.", "The remaining notes are on the crystal's structure and ground state.", "r²SCAN binds monovalent Cu in oxides too weakly against divalent Cu and the metal, by about 0.1 eV for each Cu atom in our test against measurement. So it makes Cu₂O unstable against CuO and Cu, though the real one is stable."], "caution": "The crystal's structure or ground state is in some doubt; see the notes after the results.", "values": {"conductivity_W_per_m_K": 5.0, "conductivity_by_axis_W_per_m_K": {"a": 5.3, "b": 5.3, "c": 4.3}, "isotopically_pure_conductivity_W_per_m_K": 5.0, "conductivity_in_100_nm_grains_W_per_m_K": 4.0, "conductivity_by_axis_within_one_100_nm_grain_W_per_m_K": {"a": 4.1, "b": 4.1, "c": 3.6}, "frequency_below_which_heat_is_carried_in_100_nm_grains_cm-1": {"50%": 104, "90%": 274}, "percent_of_heat_by_the_lowest_three_branches_in_100_nm_grains": 51, "lattice_thermal_diffusivity_mm2_per_s": 1.9, "isochoric_heat_capacity_MJ_per_m3_K": 2.58, "heat_carriers": {"median_free_path_nm": 10, "median_speed_km_per_s": 2.8, "median_lifetime_ps": 4.2, "percent_of_heat_capacity_that_carries_half_the_heat": 2.3}, "frequency_below_which_heat_is_carried_cm-1": {"50%": 89, "90%": 239}, "percent_of_heat_by_frequency_cm-1": {"0 to 50": 28, "50 to 100": 31, "100 to 150": 16, "150 to 200": 10, "200 to 250": 6, "250 to 300": 2, "300 to 350": 1, "350 to 400": 1, "400 to 450": 1, "over 450": 4}, "percent_of_heat_by_branch": {"1": 10, "2": 22, "3": 29, "4": 3, "5": 4, "6": 4, "7 to 24": 28}, "modes_that_carry_the_most_heat": [{"branch": 3, "at": "q = (1/9, 0, 0)", "equivalent_wavevectors": 4, "frequency_cm-1": 43, "speed_km_per_s": 6.6, "lifetime_ps": 34, "percent_of_heat": 6.4}, {"branch": 2, "at": "q = (1/9, 1/9, 0)", "equivalent_wavevectors": 4, "frequency_cm-1": 34, "speed_km_per_s": 3.7, "lifetime_ps": 68, "percent_of_heat": 3.4}, {"branch": 3, "at": "q = (1/9, 0, 1/17)", "equivalent_wavevectors": 8, "frequency_cm-1": 47, "speed_km_per_s": 5.9, "lifetime_ps": 13, "percent_of_heat": 3.1}, {"branch": 2, "at": "q = (1/9, 0, 1/17)", "equivalent_wavevectors": 8, "frequency_cm-1": 29, "speed_km_per_s": 3.3, "lifetime_ps": 31, "percent_of_heat": 2.5}, {"branch": 3, "at": "q = (0, 0, 1/17)", "equivalent_wavevectors": 2, "frequency_cm-1": 28, "speed_km_per_s": 4.6, "lifetime_ps": 61, "percent_of_heat": 2.4}, {"branch": 2, "at": "q = (1/9, 1/9, 1/17)", "equivalent_wavevectors": 8, "frequency_cm-1": 37, "speed_km_per_s": 3.5, "lifetime_ps": 23, "percent_of_heat": 1.8}, {"branch": 3, "at": "q = (2/9, 0, 1/17)", "equivalent_wavevectors": 8, "frequency_cm-1": 85, "speed_km_per_s": 5.8, "lifetime_ps": 8.5, "percent_of_heat": 1.6}, {"branch": 3, "at": "q = (2/9, 1/9, 1/17)", "equivalent_wavevectors": 16, "frequency_cm-1": 92, "speed_km_per_s": 5.3, "lifetime_ps": 4.2, "percent_of_heat": 1.3}], "heat_capacity_weighted_anharmonic_linewidth_percent_of_frequency": 3.2, "cubic_forces_at_classical_thermal_displacements_percent_of_harmonic": 21, "four_phonon_percent_of_heat_carrying_phonons_scattering": 9, "tunnelling_percent_of_conductivity": 6}, "structure": {"cell": {"a": 5.743, "c": 3.392}, "sites": [["Ag", "1a", 0, 0, 0], ["Sr", "2e", 0, 0.5, 0.5], ["Cu", "1c", 0.5, 0.5, 0], ["O", "4j", 0.2666, 0.2666, 0]], "relaxed_in": "r²SCAN", "starting_structure": "a calculated one, made by putting other elements into a structure from the Materials Project or the Crystallography Open Database and relaxing it with the learned potential PET-OMat"}, "ground_state": {"method": "r²SCAN", "program": "dft", "energy_above_hull_meV_per_atom": 11, "magnetic_order": "none"}, "notes_on_the_results": {"notes": ["The conductivity would be 11% higher without four-phonon scattering, and 2% lower in the relaxation-time approximation.", "Our own correction for the longest sound waves, which phono3py's mesh samples poorly, gives 9% of the conductivity.", "The grains' walls are taken to scatter every phonon. The conductivity in grains includes 0.30 W/(m K) of tunnelling, which was calculated again with the walls' scattering added to the modes' widths. The values by axis within one grain include tunnelling.", "Tunnelling isn't calculated again for the mean values without four-phonon scattering and with one isotope of each element, but is held at 0.30 W/(m K).", "By the fitted force constants, the lowest optical mode at Γ is 98 cm⁻¹, moving the atoms mostly along c, with 73% of its kinetic energy on Ag and 20% on Sr; and the lowest mode of the waves that double the cell, at A, is 50 cm⁻¹, moving the atoms mostly along c, with 86% of its kinetic energy on Ag and 14% on Sr. A mode can be low because its atoms are heavy, so these shares needn't show which atom is held most loosely.", "A separate calculation of its harmonic spectrum, by frozen waves, found no imaginary mode at its own wavevectors.", "The remaining notes are on the crystal's structure and ground state.", "The crystal's relaxation began in space group C2/m with 8 atoms in the primitive cell, and ended within 0.03 Å of the higher symmetry of space group P4/mmm.", "By the formula's charges, there are holes on its Cu, its Ag or its anions, which r²SCAN may spread too far. So the real crystal may have moments or a gap, as most other salts with such holes do in our calculations."]}, "run_times": {"this_property": ["Drawing of randomly displaced supercells: 1 s on 4 vCPUs (AMD EPYC).", "r²SCAN single point, 94 runs: from 11 s (24 atoms, 48 k-points) to 51 s (40 atoms, 72 k-points) on 16 vCPUs, summing to 35 min.", "phono3py and FourPhonon, phonon Boltzmann transport with three-phonon scattering and randomly sampled four-phonon processes, after a fit of force constants to given forces (8 atoms, 1,377 three-phonon q-points): 3.7 min on 16 vCPUs (AMD EPYC).", "Together these used 10 vCPU-hours."]}}